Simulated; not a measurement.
{"formula": "Ga2Te2S", "space_group": "Cc", "property": "relaxed structure and formation energy", "method": {"name": "r²SCAN+rVV10", "program": "dft"}, "notes": ["A learned potential took the relaxation's first steps, and DFT finished it. No distortion of lower symmetry was looked for, except any that an order of spins or orbitals brings, so the crystal may be unstable against one.", "The values with spin–orbit coupling rest on a further run, with no atom moved. All the others leave it out.", "The hull is built from a list of measured and predicted phases of these elements, in the same method. Most of those were relaxed by a learned potential and then loosely by DFT, which in a few left the potential's cell as it was.", "A label such as Ga1 counts that element's sites, in the structure's order.", "The formation energy is relative to α-Ga, trigonal Te and orthorhombic S₈.", "Without spin–orbit coupling, a narrow gap in r²SCAN+rVV10 of a compound of Sb, Te, Hg or Tl can be too wide as well as too narrow."], "caution": "Some of these results are doubtful; see the notes after them.", "values": {"formation_energy_eV_per_atom": -0.468, "energy_above_hull_meV_per_atom": 67, "cohesive_energy_eV_per_atom": 3.3, "band_gap_eV": 0.69, "gap_is_direct": true, "least_direct_gap_eV": 0.69, "density_g_per_cm3": 5.18, "volume_Å3_per_atom": 27.34, "magnetic_order": "none", "formation_energy_with_spin_orbit_eV_per_atom": -0.464, "band_gap_with_spin_orbit_eV": 0.63, "least_direct_gap_with_spin_orbit_eV": 0.65, "dimensions_of_bonding": 3, "is_polar": true, "nearest_neighbours_Å": {"Ga–S": 2.36, "Ga–Te": 2.54}, "neighbours": {"Ga1": "2 S at 2.38 Å and 2 Te at 2.54 and 2.66 Å [GaS₂Te₂ tetrahedron, angles 105 to 113°]", "Ga2": "1 S at 2.36 Å and 3 Te (1 at 2.56, 1 at 2.62 and 1 at 2.65 Å) [GaSTe₃ tetrahedron, angles 101 to 118°]", "Te1": "3 Ga (1 at 2.62, 1 at 2.65 and 1 at 2.66 Å)", "Te2": "2 Ga at 2.54 and 2.56 Å (104° apart)", "S": "3 Ga (1 at 2.36 and 2 at 2.38 Å)"}, "shortest_distances_of_other_pairs_Å": {"Ga–Ga": 3.83}, "lowest_mixture_of_other_formulas": [{"formula": "Ga2Te3", "space_group": "Cc", "share_of_atoms": 0.5, "formation_energy_eV_per_atom": -0.382, "structure_is_from": "the Materials Project"}, {"formula": "Ga2TeS2", "space_group": "I4_1md", "share_of_atoms": 0.5, "formation_energy_eV_per_atom": -0.69, "structure_is_from": "the Materials Project"}], "energy_above_that_mixture_meV_per_atom": 67}, "structure": {"cell": {"a": 12.154, "b": 6.879, "c": 7.505, "beta": 119.36}, "sites": [["Ga", "4a", 0, 0.0783, 0], ["Ga", "4a", 0.1486, 0.4117, 0.468], ["Te", "4a", 0.2884, 0.373, 0.8697], ["Te", "4a", 0.4371, 0.086, 0.3419], ["S", "4a", 0.1157, 0.0832, 0.3632]], "relaxed_in": "r²SCAN+rVV10", "before_relaxation": {"source": "a calculated one from the Open Quantum Materials Database", "space_group": "Cc", "cell": {"a": 12.303, "b": 6.949, "c": 7.582, "beta": 119.35}, "sites": [["Ga", "4a", 0, 0.0782, 0], ["Ga", "4a", 0.1492, 0.4113, 0.4714], ["Te", "4a", 0.2897, 0.3686, 0.875], ["Te", "4a", 0.4364, 0.084, 0.344], ["S", "4a", 0.1176, 0.0819, 0.3647]]}}, "notes_on_the_results": {"notes": ["With a gap as narrow as this crystal's, r²SCAN+rVV10 can put the wrong valley lowest, as it does in Ge.", "Through its 2 Te and 2 S, Ga1 shares corners with 7 Ga (Ga–S/Te–Ga 104 to 110°). Through its 3 Te and 1 S, Ga2 shares corners with 7 Ga (Ga–S/Te–Ga 97 to 110°).", "Another structure of this formula, one from OQMD in space group Cc too but with its atoms arranged differently, lies 35 meV per atom below the crystal. That structure has a formation energy of −0.503 eV per atom and 28.5 Å³ per atom, and is listed with 10 atoms in its primitive cell. On its own mesh of k-points, that structure's gap is 1.8 eV in r²SCAN+rVV10.", "No moments survive from a start with parallel spins.", "The band gap is direct, at Γ."], "on_the_method": {"known_error": "On compounds with a large volume per atom in our tests, it missed measured formation enthalpies by 0.06 eV per atom and volumes by 1.7% on average. Its competing phases and elements may have used any of our builds. Put on one zero, their energies agreed within 0.13 meV per atom in nine of ten, but about one magnetic run in fifty ended in another state."}}, "run_times": {"relaxation_and_ground_state": ["The learned potential PET-MAD, first guess at the structure, which DFT may not use (10 atoms): 13 s on 4 vCPUs (AMD EPYC).", "r²SCAN+rVV10 single point, 2 runs (10 atoms): 15 s (48 k-points) and 22 s (36 k-points, spin-polarised) on 4 vCPUs (Intel Xeon).", "r²SCAN+rVV10 single point (10 atoms, 144 k-points): 14 s on 16 vCPUs (Intel Xeon).", "r²SCAN+rVV10 relaxation (10 atoms, 72 k-points, 7 steps): 15 s on 16 vCPUs (Intel Xeon).", "r²SCAN+rVV10 single point with band energies (10 atoms, 100 k-points, bands at 139 k-points): 25 s on 16 vCPUs (Intel Xeon).", "r²SCAN+rVV10 single point with band energies (10 atoms, 100 k-points, bands at 14 k-points): 28 s on 4 vCPUs (Intel Xeon).", "r²SCAN+rVV10+SOC single point with band energies (10 atoms, 48 k-points, bands at 11 k-points): 24 s on 16 vCPUs (Intel Xeon).", "Together these used 26 vCPU-minutes."]}}